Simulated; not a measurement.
{"formula": "BaSnO3", "space_group": "Pm-3m", "property": "point defect", "of": {"defect": "Dy on Ba's site"}, "method": {"name": "HSE06 supercell at one k-point, with the atoms relaxed from where r²SCAN left them after a search in PBEsol, and corrected for its size, with r²SCAN's changes of energy in a larger supercell of 130 atoms, with the 4f electrons of Dy held in the core, as many as Dy³⁺ has", "program": "VASP 6.6.1, with our DFT code for the band gap and the permittivities, and pydefect 0.10.1 for the correction", "known_error": "This sort of defect wasn't checked systematically, but donors' levels deeper than 0.1 eV were 0.3 eV from measured ones on average, and anion vacancies' 0.5 eV; any level at which the 4f shell of Dy gains or loses an electron is missing, and so is any charge that needs one; those tests had no larger supercell and no relaxation in the hybrid."}, "notes": ["Charges from +1 to −1 were calculated, in a supercell of 60 atoms whose images lie 10.1 Å apart. There, at one mean-value k-point, away from Γ, VASP relaxed eight defect structures with PBEsol, and then, with r²SCAN, the best at each charge that the defect held. A relaxation stops, often at its first step in the second functional, once it is predicted to gain under 4 meV more in the first or 8 meV in the second, and that gain is counted. One that runs out of steps may have up to 50 meV left. The size correction (after Kumagai and Oba) uses a static permittivity of 18.3.", "The remaining notes are on the crystal's structure and ground state.", "The gap of an oxide of Zn, Cd, In or tetravalent Sn in r²SCAN is often half the real one."], "caution": "Some of these results are doubtful; see the notes after them.", "values": {"host_band_gap_eV": 2.51, "stable_charges": [1, 0], "further_charges_may_be_stable": true, "transition_levels": [{"charges": "+1/0", "above_valence_band_eV": 2.51, "below_conduction_band_eV": 0.0, "kind": "shallow donor"}]}, "structure": {"cell": {"a": 4.131}, "sites": [["Ba", "1a", 0, 0, 0], ["Sn", "1b", 0.5, 0.5, 0.5], ["O", "3c", 0, 0.5, 0.5]], "relaxed_in": "r²SCAN", "starting_structure": "a measured one from the Crystallography Open Database"}, "ground_state": {"method": "r²SCAN", "program": "our DFT code", "energy_above_hull_meV_per_atom": 0, "magnetic_order": "none"}, "notes_on_the_results": {"notes": ["VASP then relaxed the perfect cell and two of the defect's structures in HSE06, on the same lattice. The perfect cell's atoms hardly moved. The valence-band top is the perfect cell's highest level, moved by r²SCAN's step from its k-point to the true top, and the gap of 2.5 eV is HSE06's by our DFT code. These values leave out spin–orbit coupling, which hardly changes the ground state's gap.", "With r²SCAN, VASP also relaxed the states that are stable or nearly so in a larger supercell, of 130 atoms whose images lie 13.1 Å apart, and corrected them likewise. That changed their energies by −0.01 eV at +1. HSE06 wasn't run in that cell, and its energies at those charges are given the same changes.", "As the Fermi level rises through the gap, the defect's charge goes from +1 to 0. (+1/0) is shallow: no deeper state of its electron was found, and a hydrogen-like model with a calculated band mass of 0.2 free-electron masses binds it by under 0.01 eV. No negative state was found to be stable in the gap.", "Counting from the valence-band top, the study from r²SCAN's energies, in the same gap, has (+1/0) shallow, under 0.01 eV from the conduction-band bottom by a hydrogen-like model.", "At a charge of +1, it has 9 O at 2.37 to 3.05 Å, where Ba had 12 O at 2.92 Å (of which 3 O are now 3.25 to 3.34 Å away), and lies 0.4 Å off the site.", "In HSE06 some of the charge is in a band at a charge of 0, so that state is left out.", "The defect's own relaxation in HSE06 gained 0.02 eV at +1.", "The 4f electrons of Dy are held in the core, so any band edge, level or trapping that they would bring is left out. At a charge of −1 the extra electrons spread widely from each of the search's usual starting structures that settled in PBEsol, whose conduction band lies too low. So three distorted starting structures were relaxed again at a k-point where that band lies 1.35 eV higher. None gave a settled structure with those electrons localised in the gap. A DX centre isn't ruled out.", "These further numbers aren't settled. A state at a charge of 0 isn't counted, since some of the charge is in a band. If it is counted, then by HSE06's own states, at +1 and 0, (+1/0) lies 1.06 eV inside the conduction band. The energy of so spread an electron depends on the cell. At its one k-point, the perfect crystal's lowest empty level lies 1.33 eV above the conduction-band bottom, and the electron gains up to 0.15 eV by exchange with itself.", "Places off the site weren't searched at a charge of +1, and so small an ion may lie lower at one. Only the nearest neighbours are listed, so longer bonds may be left out.", "A shallow level's depth isn't the hybrid's own, since the model takes its mass and permittivity from the study in r²SCAN. HSE06 often makes so wide a gap too narrow, by a few tenths of an eV or, in the widest, by over 2 eV, so levels may lie further from one edge or both than is given, and one just inside the true gap may be missed."]}, "run_times": {"this_property": ["Our DFT code, r²SCAN single point (5 atoms, 128 k-points): 4 s on 4 vCPUs (AMD EPYC).", "Our DFT code, HSE06 single point (5 atoms, 128 k-points): 8 s on 16 vCPUs (AMD EPYC).", "Our DFT code, r²SCAN single point with band energies (5 atoms, 256 k-points, bands at 4 k-points): 4 s on 4 vCPUs (AMD EPYC).", "Our DFT code, r²SCAN DFPT Γ-point phonons, permittivity and Born charges with their ground state (5 atoms, 256 k-points, further k-points of its own for the field's response): 19 s on 4 vCPUs (AMD EPYC).", "pydefect, finite-size charge corrections, 9 runs: 2 to 3 s each on 4 vCPUs, summing to 22 s.", "Its runs, timed or not, include those on the perfect crystal, and the semilocal search for the defect's structures."]}}